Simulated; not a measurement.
{"formula": "CePaCo2P2", "space_group": "P-3m1", "property": "relaxed structure and formation energy", "method": {"name": "r²SCAN", "program": "dft", "known_error": "On compounds of Pa to Cm in our tests, with or without rVV10, it missed over 50 measured formation enthalpies by 0.07 to 0.08 eV per atom and 147 volumes by 2.2% on average. Its competing phases and elements may have used any of our builds. Put on one zero, their energies agreed within 0.13 meV per atom in nine of ten, but about one magnetic run in fifty ended in another state."}, "notes": ["A learned potential took the relaxation's first steps, and DFT finished it. No distortion of lower symmetry was looked for, except any that an order of spins or orbitals brings, so the crystal may be unstable against one.", "The values with spin–orbit coupling rest on a further run, with no atom moved and the spins started along c. All the others leave it out. With Pa to Cm we haven't tested the coupling's effect on the formation energy against measurement, and it can differ much between functionals and between programs.", "The hull is built from a list of measured and predicted phases of these elements, in the same method. Most of those were relaxed by a learned potential and then loosely by DFT, which in a few left the potential's cell as it was.", "In our tests the cohesive energies of 22 transition metals missed by 0.4 eV per atom on average, and a compound carries its elements' errors in proportion.", "In our tests the cohesive energies of Th to Cm missed by up to 1 eV per atom.", "The states at the Fermi level are averaged over about 0.1 eV.", "Our list of phases has no other structure of this formula, so none was compared.", "Few compounds of Pa have been made, so a missing competing phase is likelier than usual.", "r²SCAN leaves the 4f electron of trivalent Ce at the Fermi level, which can make an insulator a metal. A partly filled 4f shell has several states in r²SCAN, and a calculation can end in one that is up to 0.1 eV per atom above the lowest. r²SCAN puts the magnetic metals Cr, Fe and Co too low in energy beside many of their compounds, so one that has been made can seem unstable, most of all where that element is among its competing phases. In our tests, the formation energies of CoSb, Co₂P, Zr₂Co, HfCo₂, FeGe, FeSi and Cr₃Si lay about 0.1 to 0.2 eV per atom above measured ones, but those of Pt's alloys with Cr or Fe (CrPt₃, FePt, FePt₃ and Fe₃Pt) lay about as far below.", "Protactinium has no stable isotope, so this crystal is radioactive.", "DFT can miss strong correlation in the 5f bands of protactinium, so the real states at the Fermi level may be quite different.", "r²SCAN can give a metal moments that are too large, or that the real one lacks, and can choose the wrong order.", "The moment on Ce is the spin alone, without the orbital moment, which opposes the spin and is usually larger."], "values": {"formation_energy_eV_per_atom": -1.118, "energy_above_hull_meV_per_atom": 14, "cohesive_energy_eV_per_atom": 5.55, "band_gap_eV": 0.0, "states_at_fermi_level_per_eV_per_atom": 0.44, "unenhanced_sommerfeld_coefficient_mJ_per_K2_per_mol_of_atoms": 1.04, "density_g_per_cm3": 8.99, "volume_Å3_per_atom": 16.97, "magnetic_order": "antiferromagnetic", "kind_of_order_is_decided_in_this_method": true, "net_moment_μB_per_formula_unit": 0.0, "formation_energy_with_spin_orbit_eV_per_atom": -1.136, "band_gap_with_spin_orbit_eV": 0.0, "states_at_fermi_level_with_spin_orbit_per_eV_per_atom": 0.49, "dimensions_of_bonding": 3, "is_polar": false, "nearest_neighbours_Å": {"Co–P": 2.26, "Pa–Co": 2.81, "Ce–P": 2.94}, "neighbours": {"Ce": "6 P at 2.94 Å, 6 Co at 3.15 Å and 6 Ce at 3.88 Å [CeP₆ octahedron, angles 82 to 98°]", "Pa": "6 Co at 2.81 Å and 6 P at 3.00 Å [PaP₆ octahedron, angles 81 to 99°]", "Co": "3 P at 2.26 Å, 3 Pa at 2.81 Å and 3 Ce at 3.15 Å", "P": "3 Co at 2.26 Å, 3 Ce at 2.94 Å and 3 Pa at 3.00 Å"}, "shortest_distances_of_other_pairs_Å": {"Pa–Pa": 3.88, "Co–Co": 3.88, "Ce–Pa": 3.91}, "lowest_mixture_of_other_formulas": [{"formula": "PaCoP", "space_group": "P-3m1", "share_of_atoms": 0.5, "formation_energy_eV_per_atom": -1.087, "structure_is_from": "OQMD"}, {"formula": "CeP", "space_group": "Fm-3m", "share_of_atoms": 0.333, "formation_energy_eV_per_atom": -1.767, "structure_is_from": "the Materials Project"}, {"formula": "Co", "share_of_atoms": 0.167}], "energy_above_that_mixture_meV_per_atom": 14}, "structure": {"cell": {"a": 3.88, "c": 7.811}, "sites": [["Ce", "1a", 0, 0, 0], ["Pa", "1b", 0, 0, 0.5], ["Co", "2d", "1/3", "2/3", 0.2827], ["P", "2d", "1/3", "2/3", 0.7555]], "relaxed_in": "r²SCAN", "before_relaxation": {"source": "a calculated one from the Alexandria database", "space_group": "P-3m1", "cell": {"a": 3.896, "c": 7.729}, "sites": [["Ce", "1a", 0, 0, 0], ["Pa", "1b", 0, 0, 0.5], ["Co", "2d", "1/3", "2/3", 0.281], ["P", "2d", "1/3", "2/3", 0.7586]]}}, "notes_on_the_results": {"notes": ["Through its 6 P, Ce shares faces with 2 Pa, edges with 6 Ce and 6 Co, and corners with 12 Pa and 6 Co. Through its 6 P, Pa shares faces with 2 Ce, edges with 6 Pa and 6 Co, and corners with 12 Ce and 6 Co. Through its 3 P, Co shares edges with 3 Ce and 3 Pa, and corners with 3 Ce, 3 Pa and 6 Co (Co–P–Co 118°).", "The formation energy is relative to fcc Ce, tetragonal Pa, ferromagnetic fcc Co (lower in r²SCAN than its usual form) and black P (measured enthalpies usually start from red P or else from white P, which lies higher)."]}, "run_times": {"relaxation_and_ground_state": ["The learned potential PET-OMat, first guess at the structure, which DFT may not use (6 atoms): 7 s on 4 vCPUs (Intel Xeon).", "r²SCAN single point, 14 runs: from 9 s (6 atoms, 405 k-points, light settings) to 41 s (12 atoms, 225 k-points, spin-polarised, light settings) on 4 vCPUs (Intel Xeon), summing to 4.4 min.", "r²SCAN single point, 6 runs (spin-polarised): from 14 s (6 atoms, 1,352 k-points) to 40 s (12 atoms, 288 k-points, light settings) on 16 vCPUs (Intel Xeon), summing to 2.4 min.", "r²SCAN relaxation, 2 runs (spin-polarised): 31 s (6 atoms, 450 k-points, 6 steps) and 45 s (12 atoms, 676 k-points, 5 steps) on 16 vCPUs (Intel Xeon).", "r²SCAN single point with band energies (12 atoms, 676 k-points, bands at 178 k-points, spin-polarised): 43 s on 16 vCPUs (Intel Xeon).", "r²SCAN single point with density of states (12 atoms, 144 k-points, 1,152-point k-mesh for the density of states, spin-polarised): 15 s on 16 vCPUs (Intel Xeon).", "r²SCAN+SOC single point with density of states (12 atoms, 144 k-points, 1,152-point k-mesh for the density of states): 70 s on 16 vCPUs (Intel Xeon).", "Together these used 1.8 vCPU-hours."]}}